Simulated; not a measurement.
{"formula": "Fe5Al4Si", "space_group": "P4/mmm", "property": "phonon-limited electrical resistivity", "method": {"name": "An attempt at harmonic phonons and their coupling to each spin's electrons by linear response in PBEsol, without spin–orbit coupling", "program": "dft", "known_error": "It leaves out magnons and disorder of the spins, and in our tests it gave 0.24 to 0.79 times the measured resistivities of seven magnets that are ordered at 300 K, and Fe's current a polarisation of 21%, against 77% measured in a film (arXiv:2412.20531)."}, "notes": ["It's in PBEsol since we don't run r²SCAN's linear response on magnets.", "The remaining notes are on the crystal's structure and ground state.", "Another structure of this formula, one from Alexandria in space group P4/mmm too, with much the same sites, lies 8 meV per atom below the crystal.", "r²SCAN puts the magnetic metals Cr, Fe and Co too low in energy beside many of their compounds, so one that has been made can seem unstable, most of all where that element is among its competing phases.", "r²SCAN can give a metal moments that are too large, or that the real one lacks, and can choose the wrong order."], "values": {"resistivity_300K_microohm_cm": null}, "structure": {"cell": {"a": 2.756, "c": 15.727}, "sites": [["Fe", "1a", 0, 0, 0], ["Fe", "2g", 0, 0, 0.2116], ["Fe", "2g", 0, 0, 0.415], ["Al", "2h", 0.5, 0.5, 0.1063], ["Al", "2h", 0.5, 0.5, 0.3179], ["Si", "1d", 0.5, 0.5, 0.5]], "relaxed_in": "r²SCAN", "starting_structure": "a calculated one from the Alexandria database"}, "ground_state": {"method": "r²SCAN", "program": "dft", "energy_above_hull_meV_per_atom": 36, "magnetic_order": "antiferromagnetic"}, "notes_on_the_results": {"notes": ["No value is given. PBEsol loses its moments, so the response would be of another state than the ground state's. Either state may be the real one."]}, "run_times": {"this_property": ["PBEsol single point, 2 runs (20 atoms): 10 s (32 k-points, spin-polarised) and 23 s (392 k-points) on 4 vCPUs (AMD EPYC).", "PBEsol single point (20 atoms, 392 k-points, spin-polarised): 12 s on 16 vCPUs (AMD EPYC).", "PBEsol relaxation, 2 runs (20 atoms, 196 k-points): 8 s (2 steps) and 25 s (spin-polarised, 11 steps) on 16 vCPUs (AMD EPYC).", "Together these used 14 vCPU-minutes."]}}